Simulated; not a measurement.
{"formula": "Y2Cu7Al12", "space_group": "P-3", "property": "electric field gradients and quadrupole couplings", "method": {"name": "r²SCAN", "program": "dft", "known_error": "In our tests on 74 crystals, 83 quadrupole couplings of various elements lay typically 10% from the measured ones, and within 25% four times in five, though small ones can be far off."}, "notes": ["The gradients are for atoms at rest. Vzz is the tensor's principal value of largest size. A coupling is the size of eQVzz/h, for the isotope's tabulated quadrupole moment Q (Stone, IAEA, INDC(NDS)-0833, 2021). A site's number counts its element's sites in the structure's order."], "caution": "Some of these results are doubtful; see the notes after them.", "values": {"sites": {"Y": {"Vzz_1e21_V_per_m2": -4.55, "asymmetry": 0.0}, "Cu1": {"Vzz_1e21_V_per_m2": 3.78, "asymmetry": 0.0, "Vzz_axis": "along c", "isotope": "63Cu", "quadrupole_coupling_size_MHz": 20.1, "highest_NQR_line_MHz": 10.1}, "Cu2": {"Vzz_1e21_V_per_m2": -0.59, "asymmetry": 0.71, "Vzz_axis": "at 70° to its shortest bond (to Al)", "isotope": "63Cu", "quadrupole_coupling_size_MHz": 3.16, "highest_NQR_line_MHz": 1.71}, "Al1": {"Vzz_1e21_V_per_m2": -0.86, "asymmetry": 0.73, "isotope": "27Al", "quadrupole_coupling_size_MHz": 3.04, "highest_NQR_line_MHz": 0.841}, "Al2": {"Vzz_1e21_V_per_m2": 1.33, "asymmetry": 0.42, "isotope": "27Al", "quadrupole_coupling_size_MHz": 4.71, "highest_NQR_line_MHz": 1.37}}}, "structure": {"cell": {"a": 9.94, "c": 3.908}, "sites": [["Y", "2d", "1/3", "2/3", 0.2386], ["Cu", "1a", 0, 0, 0], ["Cu", "6g", 0.1214, 0.412, 0.743], ["Al", "6g", 0.05, 0.6166, 0.7479], ["Al", "6g", 0.1149, 0.8493, 0.2428]], "relaxed_in": "r²SCAN", "starting_structure": "a calculated one from the Alexandria database"}, "ground_state": {"method": "r²SCAN", "program": "dft", "energy_above_hull_meV_per_atom": 64, "magnetic_order": "none"}, "notes_on_the_results": {"notes": ["At Cu2, a coarser mesh of k-points changes the gradient by 10%.", "By Löwdin's projections, Cu1's d orbitals hold 9.71 electrons, and dxy + dx²−y² − (dxz + dyz)/2 − dz² is −0.06, with z along the axis of Vzz; Cu2's d orbitals hold 9.69 electrons, and dxy + dx²−y² − (dxz + dyz)/2 − dz² is 0.00, with z along the axis of Vzz. These counts move charge from anions to cations, so they compare only between sites with like neighbours, and to about 0.03 electron. A positive imbalance makes Vzz more positive, but uneven p orbitals, which aren't counted, often outweigh it.", "At Y, Al1 and Al2, a coarser mesh of k-points may change the gradient by up to a quarter, or by 0.04 × 10²¹ V/m² where it is small."]}, "run_times": {"this_property": ["r²SCAN single point with electric field gradients, 2 runs (21 atoms): 10 s (325 k-points) and 21 s (648 k-points) on 16 vCPUs (AMD EPYC).", "r²SCAN single point (21 atoms, 325 k-points): 22 s on 16 vCPUs (Intel Xeon).", "Together these used 14 vCPU-minutes."]}}